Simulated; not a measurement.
{"formula": "CuSbOS", "space_group": "Pbcm", "property": "refractive index and optical absorption", "method": {"name": "r²SCAN by independent particles, moved to HSE06's gap, without excitons, local fields, phonons or spin–orbit coupling", "program": "dft", "known_error": "In our tests on 54 crystals with direct gaps over 1.2 eV, it missed the refractive index measured below the gap by 3% on average, while Abbe numbers were about a quarter too high, and absorption near the edge was often only half the measured."}, "notes": ["If p, d or f levels of Sb form a band edge, spin–orbit coupling mixes them, which can brighten a weak or forbidden transition, though not one that parity forbids.", "The onsets share the error of HSE06's gap. In our tests on 80 compounds of Cu or Ag, HSE06 missed the measured gap by 0.35 eV on average, and was usually too narrow.", "Coordinates of k are in the reciprocal axes of the conventional cell.", "The remaining notes are on the crystal's structure and ground state.", "r²SCAN puts Cu's and Ag's filled d levels too high, so such a compound's gap is typically 0.6 to 1.1 eV too narrow, and can close."], "caution": "Some of these results are doubtful; see the notes after them.", "structure": {"cell": {"a": 9.348, "b": 5.618, "c": 10.54}, "sites": [["Cu", "8e", 0.0345, 0.0934, 0.1028], ["Sb", "4c", 0.3945, 0.25, 0], ["Sb", "4d", 0.3213, 0.8055, 0.25], ["O", "8e", 0.4645, 0.5642, 0.613], ["S", "4c", 0.8472, 0.25, 0], ["S", "4d", 0.1947, 0.1904, 0.25]], "relaxed_in": "r²SCAN", "starting_structure": "a calculated one from the Open Quantum Materials Database"}, "values": {"refractive_index_at_long_wavelengths": 2.83, "electronic_permittivity": 8.0, "refractive_index_at_589_nm": 3.22, "refractive_index_at_589_nm_by_polarisation": {"along a": 3.08, "along b": 3.07, "along c": 3.5}, "birefringence_at_long_wavelengths": 0.221, "birefringence_at_589_nm": 0.426, "abbe_number": null, "onset_of_direct_absorption_at_1_per_μm_eV": 1.75, "onset_above_band_gap_eV": 0.19, "onset_of_direct_absorption_at_10_per_μm_eV": 2.53, "direct_absorption_at_589_nm_per_μm": 5.2, "efficiency_of_an_ideal_solar_cell_0.5_μm_thick_by_direct_absorption_percent": 25.3}, "ground_state": {"method": "r²SCAN", "program": "dft", "energy_above_hull_meV_per_atom": 62, "magnetic_order": "none"}, "notes_on_the_results": {"notes": ["Every transition is moved up by 0.69 eV, which makes the least direct gap 1.57 eV, as in HSE06. That is also its band gap, to within 0.02 eV.", "The transition across r²SCAN's least direct gap, at the zone-boundary point k = (0.5, 0, 0), is forbidden or nearly so: its Kane energy 2|p|²/m is under 0.01 eV. The first transition at that point whose mean Kane energy is 1 eV or more lies 1.70 eV higher.", "The polarisations' onsets lie close together: their spread, from where one reaches 1 per μm to where all do, is 0.07 eV.", "Up to 9 eV, the mean ε₂, smoothed by 0.1 eV, has peaks of 7.9 at 4.1 eV and 8.5 at 7.1 eV.", "Light of 589 nm lies above the direct gap, so the index there is the real part of a complex one, which we haven't tested and which can change fast with the wavelength. The mean index rises by 0.3183 from 656 to 486 nm, for an Abbe number of 7.0, which doesn't count, since the crystal absorbs at or near those wavelengths.", "Sunlight (AM1.5G) offers 27.0 mA/cm² above the band gap of 1.56 eV, of which a film 500 nm thick on a mirror, with no reflection at its front, absorbs 21.9. With only the radiative loss of a perfect absorber with that gap, a film's efficiency would be 25.3%."]}, "run_times": {"this_property": ["HSE06 single point with band energies (32 atoms, 45 k-points, bands at 7 k-points): 60 s on 32 vCPUs (AMD EPYC).", "r²SCAN single point with independent-particle optics (32 atoms, 60 k-points, 30-point k-mesh for the optics, 295 bands, k·p interpolation between the k-points): 55 s on 16 vCPUs (AMD EPYC).", "r²SCAN single point with independent-particle optics (32 atoms, 60 k-points, 1 k-point for the optics, 43 empty bands): 30 s on 16 vCPUs (AMD EPYC).", "Together these used 55 vCPU-minutes."]}}